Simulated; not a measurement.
{"formula": "PdRh5Te8", "space_group": "F-43m", "property": "relaxed structure and formation energy", "method": {"name": "r²SCAN", "program": "our DFT code", "known_error": "On compounds other than oxides and halides in our tests, it missed measured formation enthalpies by 0.06 eV per atom and volumes by 1.6% on average. Its competing phases and elements may have used any of our builds. Put on one zero, their energies agreed within 0.13 meV per atom in nine of ten, but about one magnetic run in fifty ended in another state."}, "notes": ["A learned potential took the relaxation's first steps, and DFT finished it. No distortion of lower symmetry was looked for, except any that an order of spins or orbitals brings, so the crystal may be unstable against one.", "The values with spin–orbit coupling rest on a further run, with no atom moved. All the others leave it out. In our tests on six compounds, our DFT code and VASP differed by 0.01 eV per atom on average in the coupling's effect on the formation energy.", "The hull is built from a list of measured and predicted phases of these elements, in the same method. Most of those were relaxed by a learned potential and then loosely by DFT, which in a few left the potential's cell as it was.", "In our tests the cohesive energies of 22 transition metals missed by 0.4 eV per atom on average, and a compound carries its elements' errors in proportion.", "The states at the Fermi level are averaged over about 0.1 eV.", "A label such as Rh1 counts that element's sites, in the structure's order.", "The formation energy is relative to fcc Pd (ferromagnetic in r²SCAN, unlike the real metal; the moments lower that metal by about 10 meV per Pd atom), fcc Rh and trigonal Te.", "Our list of phases has no other structure of this formula, so none was compared."], "structure": {"cell": {"a": 11.028}, "sites": [["Pd", "4a", 0, 0, 0], ["Rh", "4c", 0.25, 0.25, 0.25], ["Rh", "16e", 0.6253, 0.6253, 0.6253], ["Te", "16e", 0.3832, 0.3832, 0.3832], ["Te", "16e", 0.864, 0.864, 0.864]], "relaxed_in": "r²SCAN", "before_relaxation": {"source": "a calculated one from the Alexandria database", "space_group": "F-43m", "cell": {"a": 11.09}, "sites": [["Pd", "4a", 0, 0, 0], ["Rh", "4c", 0.25, 0.25, 0.25], ["Rh", "16e", 0.6251, 0.6251, 0.6251], ["Te", "16e", 0.3834, 0.3834, 0.3834], ["Te", "16e", 0.8638, 0.8638, 0.8638]]}}, "values": {"formation_energy_eV_per_atom": -0.438, "energy_above_hull_meV_per_atom": 0, "cohesive_energy_eV_per_atom": 3.97, "band_gap_eV": 0.0, "states_at_fermi_level_per_eV_per_atom": 0.51, "unenhanced_sommerfeld_coefficient_mJ_per_K2_per_mol_of_atoms": 1.2, "density_g_per_cm3": 8.13, "volume_Å3_per_atom": 23.95, "magnetic_order": "none", "formation_energy_with_spin_orbit_eV_per_atom": -0.428, "band_gap_with_spin_orbit_eV": 0.0, "states_at_fermi_level_with_spin_orbit_per_eV_per_atom": 0.53, "dimensions_of_bonding": 3, "is_polar": false, "nearest_neighbours_Å": {"Rh–Te": 2.54, "Pd–Te": 2.6}, "neighbours": {"Pd": "4 Te at 2.60 Å [PdTe₄ tetrahedron]", "Rh1": "4 Te at 2.54 Å [RhTe₄ tetrahedron]", "Rh2": "6 Te (3 at 2.64 and 3 at 2.67 Å) [RhTe₆ octahedron, angles 85 to 95°]", "Te1": "4 Rh (1 at 2.54 and 3 at 2.67 Å)", "Te2": "1 Pd at 2.60 Å and 3 Rh at 2.64 Å"}, "shortest_distances_of_other_pairs_Å": {"Rh–Rh": 3.89}, "lowest_mixture_of_other_formulas": [{"formula": "Rh3Te4", "space_group": "C2/m", "share_of_atoms": 0.667, "formation_energy_eV_per_atom": -0.429, "structure_is_from": "the Materials Project"}, {"formula": "RhTe2", "space_group": "C2/m", "share_of_atoms": 0.214, "formation_energy_eV_per_atom": -0.469, "structure_is_by_analogy": true}, {"formula": "Pd3Te2", "space_group": "R32", "share_of_atoms": 0.119, "formation_energy_eV_per_atom": -0.398, "structure_is_from": "OQMD"}], "energy_above_that_mixture_meV_per_atom": -4}, "notes_on_the_results": {"notes": ["Through its 4 Te, Pd shares corners with 12 Rh. Through its 4 Te, Rh1 shares corners with 12 Rh (Rh–Te–Rh 122°). Through its 6 Te, Rh2 shares edges with 6 Rh, and corners with 3 Pd and 3 Rh (Rh–Te–Rh 122°).", "The RhTe₂ in the mixture lies 37 meV per atom below a measured form, which is in space group Pa-3 (COD 4124648).", "The relaxed crystal is itself among the listed phases, one from Alexandria.", "No lower state came from starting with parallel or opposed spins."]}, "run_times": {"relaxation_and_ground_state": ["The learned potential PET-MAD, first guess at the structure, which DFT may not use (14 atoms): 15 s on 4 vCPUs (AMD EPYC).", "Our DFT code, r²SCAN single point, 7 runs (14 atoms): from 12 s (128 k-points, light settings) to 27 s (5×5×5 k-mesh, spin-polarised, light settings) on 4 vCPUs (AMD EPYC), summing to 2.3 min.", "Our DFT code, r²SCAN single point, 2 runs (28 atoms, 64 k-points, spin-polarised, light settings): 32 to 36 s each on 16 vCPUs (AMD EPYC).", "Our DFT code, r²SCAN relaxation (14 atoms, 5×5×5 k-mesh, 4 steps): 11 s on 16 vCPUs (AMD EPYC).", "Our DFT code, r²SCAN single point with band energies (14 atoms, 5×5×5 k-mesh, bands at 47 k-points): 12 s on 16 vCPUs (AMD EPYC).", "Our DFT code, r²SCAN single point with density of states (14 atoms, 4×4×4 k-mesh, 8×8×8 k-mesh for the density of states): 22 s on 4 vCPUs (AMD EPYC).", "Our DFT code, r²SCAN+SOC single point with density of states (14 atoms, 4×4×4 k-mesh, 8×8×8 k-mesh for the density of states): 28 s on 16 vCPUs (AMD EPYC).", "Together these used 44 vCPU-minutes."]}}